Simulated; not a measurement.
{"formula": "BaPt2S3", "space_group": "P4_12_12", "property": "surface energy and band edges", "of": {"face": "(1 0 0)", "termination": "Pt, with S at 1.08 Å beneath it as cut"}, "method": {"name": "r²SCAN on a slab, with HSE06 for the band edges that are marked so", "program": "dft", "known_error": "In our tests on ten faces, ionisation energies were on average 0.4 eV off in HSE06 and 0.8 in r²SCAN, and up to 1.1 and 1.7 too low (MgO), and seven faces' affinities 0.3 and 0.4 eV off on average, and up to 0.9 and 1.2; the surface energy is untested."}, "notes": ["The band edges are the crystal's own, and leave out the face's states in the gap.", "The cut parts a slightly buckled plane of atoms, and a face that ends in the whole plane can have very different values.", "The cut breaks 4.7 Ba–S (3.36 to 3.52 Å) and 4.7 Pt–S (2.30 to 2.35 Å) bonds per nm², for the two new faces together.", "The slab is bare and stoichiometric. A learned potential (PET-OMat) chose its cut and starting positions, from which r²SCAN relaxed it, with its middle held. A reconstruction may have been missed.", "The values leave out spin–orbit coupling.", "The remaining notes are on the crystal's structure and ground state.", "The gap in r²SCAN is typically 20 to 30% too narrow, by our tests."], "structure": {"cell": {"a": 6.815, "c": 12.387}, "sites": [["Ba", "4a", 0.1768, 0.1768, 0], ["Pt", "8b", 0.0062, 0.25, 0.3749], ["S", "4a", 0.7444, 0.7444, 0], ["S", "8b", 0.165, 0.256, 0.7461]], "relaxed_in": "r²SCAN", "starting_structure": "a measured one from the Crystallography Open Database", "slab": {"atoms": 72, "thickness_A": 20.4, "surface_cell": {"a": 6.82, "b": 12.39, "gamma": 90.0}}}, "values": {"surface_energy_J_per_m2": 0.9, "ionisation_energy_eV": 4.6, "electron_affinity_eV": 3.35, "ionisation_energy_hse06_eV": 4.95, "electron_affinity_hse06_eV": 2.88, "gap_at_face_eV": 0.11, "filled_surface_states_above_valence_top_eV": 0.15, "empty_surface_states_below_conduction_bottom_eV": 0.99, "tensile_surface_stress_averaged_over_directions_N_per_m": 0.0, "outer_atoms_move_out_from_slab_middle_A": {"Pt": -0.24}}, "ground_state": {"method": "r²SCAN", "program": "dft", "energy_above_hull_meV_per_atom": 0, "magnetic_order": "none"}, "notes_on_the_results": {"notes": ["Another cut of this face gives 0.91 J/m²."]}, "run_times": {"this_property": ["The learned potential PET-OMat, first guess at the structure, which DFT may not use (24 atoms): 9 s on 4 vCPUs (AMD EPYC).", "The learned potential PET-OMat, screening and relaxations of candidate slabs, 3 runs (at most 128 atoms): from 68 s (1 face) to 8.0 min (12 faces) on 16 vCPUs (Intel Xeon), summing to 11 min.", "r²SCAN single point, 27 runs: from 17 s (24 atoms, 9 k-points, cell with vacuum) to 9.3 min (144 atoms, 16 k-points, cell with vacuum) on 16 vCPUs (AMD EPYC), summing to 47 min.", "r²SCAN single point, 3 runs (24 atoms): from 31 s (75 k-points) to 36 s (30 k-points) on 4 vCPUs (AMD EPYC), summing to 1.7 min.", "r²SCAN relaxation in a fixed cell, 13 runs (cell with vacuum): from 49 s (24 atoms, 9 k-points, 11 steps) to 4.2 min (72 atoms, 18 k-points, 8 steps) on 16 vCPUs, summing to 24 min.", "r²SCAN single point with band energies, 4 runs (cell with vacuum): from 3.5 min (48 atoms, 64 k-points, bands at 20 k-points) to 4.9 min (72 atoms, 40 k-points, bands at 14 k-points) on 16 vCPUs (AMD EPYC), summing to 16 min.", "r²SCAN single point with band energies, 2 runs (24 atoms, bands at 1 k-point): 18 s (18 k-points) and 21 s (32 k-points) on 4 vCPUs (AMD EPYC).", "HSE06 single point with band energies (24 atoms, 32 k-points, bands at 3 k-points): 64 s on 32 vCPUs (AMD EPYC).", "HSE06 single point, 4 runs (cell with vacuum): from 60 s (24 atoms, 9 k-points) to 4.2 min (48 atoms, 6 k-points) on 16 vCPUs (AMD EPYC), summing to 12 min.", "Together these used 30 vCPU-hours.", "These runs were for 8 cuts of its faces together."]}}